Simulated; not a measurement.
{"formula": "ScHf5N6", "space_group": "C2/m", "property": "optical response and colour of a metal", "method": {"name": "r²SCAN", "program": "dft", "known_error": "In our tests on 21 metals, its reflectance near 633 nm missed the measured one by 4 percentage points in the median, but by 19 to 28 in copper, TiN and AuAl₂, and in an earlier test by 38 in VN."}, "notes": ["The spectrum is that of independent particles, without local fields or spin–orbit coupling. The free electrons' damping isn't calculated, but taken as 0.1 eV. The transitions between bands are smeared by 0.1 eV, and their lifetimes, which would smooth peaks and dips, are left out.", "A reflectance is a flat surface's at normal incidence, and the colour is that of its mirror reflection in daylight. They and ε are means over polarisations. The film is free-standing and has that mean ε, and the sunlight is AM1.5G. The sphere is far smaller than the wavelength, and a value for a range is a mean over photon energy.", "The lowest plasmon is taken as the first energy at which ε₁ rises through zero with an ε₂ under 2, or under 5 if that zero is sharp. The strongest peak of energy loss can lie far higher."], "structure": {"cell": {"a": 5.533, "b": 9.583, "c": 5.533, "beta": 109.45}, "sites": [["Sc", "2a", 0, 0, 0], ["Hf", "2d", 0, 0.5, 0.5], ["Hf", "4g", 0, 0.3336, 0], ["Hf", "4h", 0, 0.1644, 0.5], ["N", "4i", 0.2502, 0, 0.7518], ["N", "8j", 0.2496, 0.3332, 0.7487]], "relaxed_in": "r²SCAN", "starting_structure": "a calculated one from the Alexandria database"}, "values": {"unscreened_plasma_energy_of_free_electrons_eV": 7.52, "least_unscreened_plasma_energy_over_polarisations_eV": 7.06, "polarisation_of_plasmon_and_onset": "in the direction in which the crystal conducts best", "lowest_plasmon_eV": 3.2, "interband_onset_eV": null, "width_of_clear_window_above_plasmon_eV": 0.19, "reflectance_percent": {"450 nm": 83, "550 nm": 94, "633 nm": 95, "650 nm": 95}, "permittivity_at_633_nm": {"ε1": -14, "ε2": 1.3}, "interband_ε2": {"0.5 eV": 65, "0.75 eV": 13, "1 eV": 4.8, "1.25 eV": 2.3, "1.5 eV": 1.3, "2 eV": 0.54, "3 eV": 0.51, "5 eV": 2.6}, "plasmonic_quality_−ε1/ε2_at_633_nm": 10, "colour_CIELAB": {"L*": 97, "a*": -2, "b*": 8, "C*": 8}, "sunlight_absorbed_by_an_opaque_piece_percent": 10, "daylight_through_a_10_nm_film_percent": 69, "width_of_hyperbolic_range_eV": 0.0, "absorption_of_a_small_sphere_in_water_um2_per_um3": {"400 to 700 nm": 72, "700 to 1350 nm": 0.64}, "mean_interband_ε2_from_800_to_2500_nm": 11}, "ground_state": {"method": "r²SCAN", "program": "dft", "energy_above_hull_meV_per_atom": 14, "magnetic_order": "none"}, "notes_on_the_results": {"notes": ["The free electrons' plasma energy is 7.52 eV (8.0 at 51° from a, 7.5 along b and 7.1 at 32° from c). The plasmon is given for light polarised in the direction in which the crystal conducts best. With the transitions between bands, the lowest plasmon lies at 3.20 eV, where that polarisation's ε₁ rises through zero and ε₂, with the free electrons' part, is 0.83.", "For light polarised in the direction in which the crystal conducts best, the ε₂ of the transitions between bands is already over 1 at 0.3 eV, the lowest energy that is looked at, so no onset is given. But it falls under 1 higher up. Counting only energies below 5 eV, it stays there longest from 1.33 eV, and that stretch ends at 3.39 eV. It stays under 1 from the plasmon up to 3.39 eV, which is a clear window of 0.19 eV.", "Between 0.5 and 5 eV, a small sphere of it in water absorbs with its most prominent peak at 2.72 eV, where its cross-section for each volume is 396 μm² per μm³ and ε is −3.4 + 0.71i. The sphere's plasmon needs ε₁ near −3.5 and a small ε₂."]}, "run_times": {"this_property": ["r²SCAN single point with independent-particle optics (12 atoms, 8×8×8 k-mesh, 76 empty bands): 53 min on 16 vCPUs (AMD EPYC)."]}}